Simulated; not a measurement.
{"formula": "AgHg2F6", "space_group": "P4_2/mnm", "property": "orbital make-up of the electronic states", "method": {"name": "r²SCAN, with Löwdin's projections of the states", "program": "our DFT code", "known_error": "In our tests on 61 crystals, our DFT code and VASP agreed within 0.05 eV on a centre and 1 point on a share nine times in ten, but another choice of orbitals often changes a share by 10 to 60% of itself, and typically moves a centre by 0.1 eV, or by 0.3 for an early metal's d and 0.7 for a metal's p."}, "notes": ["Our DFT code projects the states on free atoms' orbitals, made orthogonal by Löwdin's method, and our own script averages over energy, so counts and shares are approximate.", "A shell's centre is the mean energy of the middle 80% of its filled states, over all its element's atoms, and its marks are the means around their 10% and 90% points. Its count includes its share of the bonds, so a formally empty shell has one too.", "What a shell has below the lowest energy that is counted, as in the 2s bands of N, O and F, is left out, so its count can be short.", "Energies are from the valence-band top, and states are counted down to −12 eV, or −17 for Hg 5d. A shell may have gaps between its marks, so its centre is a mean and needn't be a level. Weight in a distant band can pull a mark far out, and the centre too.", "The shares of the highest filled and the lowest empty state are means over any states that are degenerate with them. Those within 0.3 eV can differ, since a flatter band nearby can outweigh that state.", "The rest of the states lies in shells that aren't named, such as most elements' outer s, or in no orbital, as between the atoms. Most metals' empty p shells aren't projected on, so their neighbours' counts and shares take in part of that weight.", "These states are calculated without spin–orbit coupling, which would split Hg 5d.", "The remaining notes are on the crystal's structure and ground state.", "r²SCAN can choose the wrong magnetic order, or give one to a crystal that really has none."], "caution": "The crystal's structure or ground state is in some doubt; see the notes after the results.", "structure": {"cell": {"a": 4.974, "c": 11.551}, "sites": [["Ag", "2a", 0, 0, 0], ["Hg", "4e", 0, 0, 0.3343], ["F", "4f", 0.2911, 0.2911, 0], ["F", "8j", 0.3033, 0.3033, 0.3374]], "relaxed_in": "r²SCAN", "starting_structure": "a calculated one from the Alexandria database"}, "values": {"filled_shells": {"Ag 4d": {"electrons_per_atom": 9.3, "centre_eV": -2.22, "lower_mark_eV": -4.6, "upper_mark_eV": -0.5}, "Hg 5d": {"electrons_per_atom": 9.9, "centre_eV": -4.32, "lower_mark_eV": -5.8, "upper_mark_eV": -1.7}, "F 2p": {"electrons_per_atom": 5.7, "centre_eV": -3.12, "lower_mark_eV": -5.5, "upper_mark_eV": -1.1}}, "shares_within_0.3_eV_of_the_valence_band_top_percent": {"F 2p": 48, "Ag 4d": 38, "Hg 5d": 12, "the rest": 3}, "shares_within_0.3_eV_of_the_conduction_band_bottom_percent": {"Ag 4d": 55, "F 2p": 35, "Hg 5d": 3, "the rest": 7}, "shares_of_the_highest_filled_state_percent": {"F 2p": 52, "Ag 4d": 32, "Hg 5d": 13, "the rest": 2}, "shares_of_the_lowest_empty_state_percent": {"Ag 4d": 46, "F 2p": 29, "Hg 5d": 3, "the rest": 21}}, "ground_state": {"method": "r²SCAN", "program": "our DFT code", "energy_above_hull_meV_per_atom": 56, "magnetic_order": "antiferromagnetic"}, "notes_on_the_results": {"notes": ["The remaining notes are on the crystal's structure and ground state.", "Without a U, the gap in r²SCAN of a compound with moments on an open d shell can be several times too narrow."]}, "run_times": {"this_property": ["Our DFT code, r²SCAN single point with density of states (36 atoms, 48 k-points, 320-point k-mesh for the density of states, spin-polarised): 1.9 min on 16 vCPUs (Intel Xeon)."]}}